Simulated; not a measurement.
{"subject": "Diffusion of one Ru adatom on Ru(0001) with Si in a quarter of its top layer", "series": ["Adatoms on Ru(0001) with Si in a quarter of its top layer, in which the adatom changes", "Ru adatoms on Ru(0001), with a solute in a quarter of its top layer, in which the solute changes"], "substrate": "The cell has Ru₆₀Si₄ and one adatom, in 10.76 × 10.76 Å at 60°, and is 21.9 Å high. It was cut from the hcp crystal (a = 2.691 Å in PBEsol, and r²SCAN+rVV10's c/a of 1.577), with close-packed rows along x, and its lowest 32 atoms are held. The added element's arrangement is a chosen model, p(2×2), and wasn't compared with others, such as mixed, clustered or misfitted ones. The clean slab was relaxed in each semilocal method, also from one random shake, which found nothing lower by over 0.02 eV. No other reconstruction was tried, whatever the real face does.", "method": {"PBEsol": "Plane-wave PAW in the DFT code, with a cutoff of 420 eV (the middle of a smooth one), 3 × 3 k-points centred on Γ, Gaussian smearing of 0.15 eV extrapolated to zero, and a dipole correction. Sites and saddles were run without spin, unless a test of each found a lower magnetic state. Each site and saddle is converged to 0.03 eV/Å on DFT's own forces, and each saddle's DFT curvature along its path is negative or nearly zero, unless a doubt says otherwise. Forces had an SCF tolerance of 1e-6 eV an atom, which is looser than the default. Each energy had the default, and the program's search for lower electronic states. In a magnetic slab that search keeps the order of the slab's moments.", "r²SCAN+rVV10": "Converged in the same way at its own lattice constant (+0.2%), with a cutoff of 450 eV. Its points began at PBEsol's, and it had no search of its own for other sites or paths.", "RPBE": "Converged in the same way at its own lattice constant (+1.6%), with a cutoff of 420 eV. Its points began at PBEsol's, and it had no search of its own for other sites or paths.", "search": "The learned potential PET-MAD-S v1.6.0 and then PET-OMAD-S v1.0.0, corrected to this case's 33 PBEsol points, proposed the structures. From 9 unlike places it found 4 sites and traced 7 paths between sites, and 2 exchanges with one surface atom, of which DFT followed the lowest if it came within about 0.6 eV of the hops. Every energy here is DFT's, but which sites a saddle joins, and the stability of each point in other directions, rest on that corrected potential.", "left_out": "The energies have no zero-point or thermal part, and no spin–orbit coupling. The cell is neutral, and the surface has no defects but those named."}, "known_errors": ["No measurement on a strained, capped, alloyed or partly covered metal was compared. Against 87 measured barriers on flat faces, mostly of metals, r²SCAN+rVV10's median error is 26% (0.08 eV), more often too high than too low, which misses our mark of 20%. Between cases that share an adatom or a substrate and differ by over 0.1 eV, it has the right order in 169 of 186 pairs, with a mean error of 47% of the mean difference. The measurements have errors too, and those of different laboratories sometimes differ severalfold. On the 67 that all three have, the median errors are 25% in r²SCAN+rVV10, 26% in PBEsol and 19% in RPBE.", "Against 26 measured adsorption energies of metal atoms, nearly all on metals, r²SCAN+rVV10's median error is 26% (0.53 eV; always guessing the measured median gives 15%), and it binds too strongly in 21. That misses our mark of 10%.", "A harder search from other starts, begun on another potential, was made for 24 random cases of this sort. It changed none of 31 barriers by over 0.03 eV, and 2 more had a value in only one of the searches. Rearranged structures are only met by chance, and it met one over 0.1 eV below the usual search's lowest in 1 of those cases. In one its lowest site was 1.6 eV (20%) higher.", "In 15 random cases on flat metals, two more layers with a finer k-mesh and more vacuum changed barriers by a mean of 0.01 eV (2% of their mean size) and at most 0.03 eV, and adsorption energies by a mean of 0.04 eV (1% or less of their mean size) and at most 0.14 eV. In 1 case the larger cell gave no barrier. In one more the two cells' lowest sites were unlike structures, 2.8 eV apart.", "In 11 random cases on flat metals, a wider cell changed barriers by a mean of 0.01 eV (3% of their mean size) and at most 0.07 eV, and adsorption energies by a mean of 0.04 eV (1% of their mean size) and at most 0.11 eV. In one more the two cells' lowest sites were unlike structures, 1.1 eV apart."], "meanings": "An adsorption energy is from the clean slab and the free atom, and is negative where the atom binds. A barrier for hopping is the highest saddle on the lowest route that was found from the adatom's lowest site to a copy of it, less that site's energy. A structure counts as rearranged, and not as a site, if an atom of the slab has left its place, or if the adatom lies over 2 Å below where it would touch the slab from above (by covalent radii). In an exchange the adatom takes a surface atom's place, and that atom becomes the adatom. Its barrier also counts from the lowest site.", "doubts": ["Some of these results are doubtful; see the notes after them."], "energies_eV": {"barrier for hopping, in the easiest direction": {"PBEsol": 1.015, "r²SCAN+rVV10": 0.952, "RPBE": 0.962}, "barrier for exchange with a surface atom": {"PBEsol": 1.072, "r²SCAN+rVV10": 1.077, "RPBE": 1.008}, "adsorption energy": {"PBEsol": -6.453, "r²SCAN+rVV10": -5.323, "RPBE": -5.023}, "energy after an exchange, from the adatom's lowest site": {"PBEsol": -1.196}}, "agreement_between_methods": ["The barrier for hopping spans 0.063 eV among these 3 methods, or 6% of their mean size.", "The adsorption energy spans 1.430 eV among these 3 methods, or 26% of their mean size.", "Of the easiest hop and exchange, the easiest hop is lower in PBEsol, r²SCAN+rVV10 and RPBE.", "They agree on the sign of each energy that more than one of them gives."], "rates_per_second": {"about": "At 25, 100, 250 and 400 °C, for crossing one copy of that saddle from the site that its barrier counts from, by transition-state theory with no tunnelling or recrossing. Every method takes PBEsol's prefactors, which treat the adatom alone, on a held slab, as a quantum harmonic oscillator. The prefactors haven't been checked against measurements, and an error of 0.1 eV in a barrier changes a rate 49-fold at 25 °C and 5.6-fold at 400 °C.", "hopping, in the easiest direction": {"prefactor": "3.8e12, 3.8e12, 3.8e12, 3.8e12 (from vibrations of 3.5, 4.7 and 6.2 THz at the site, and 4.3 and 6.4 THz across the saddle)", "PBEsol": "2.7e-5, 7.4e-2, 6.3e2, 9.5e4", "r²SCAN+rVV10": "3.1e-4, 5.3e-1, 2.6e3, 2.8e5", "RPBE": "2.1e-4, 3.9e-1, 2.0e3, 2.4e5", "fastest_over_slowest": "12, 7.1, 4, 3"}, "exchange with a surface atom": {"prefactor": "3.8e12, 3.8e12, 3.8e12, 3.8e12 (assumed to be that for hopping in the easiest direction, so these rates may be tenfold off or more)", "PBEsol": "2.9e-6, 1.3e-2, 1.8e2, 3.6e4", "r²SCAN+rVV10": "2.4e-6, 1.1e-2, 1.6e2, 3.3e4", "RPBE": "3.5e-5, 9.2e-2, 7.4e2, 1.1e5", "fastest_over_slowest": "15, 8.5, 4.6, 3.3"}}, "routes_in_PBEsol": {"barrier for hopping, in the easiest direction": "Routes of this height span the whole plane. On the corrected potential one of them has 4 moves, of 1.3, 1.9, 1.9 and 1.3 Å, and advances by (5.4, 0.0) Å.", "barrier for exchange with a surface atom": "On the corrected potential the Si atom that is pushed out ends 2.5 Å from where the adatom was."}, "sites_and_saddles_in_PBEsol": {"lowest site": {"place": "0.3 Å from an hcp hollow (above an atom of the second layer)", "nearest_neighbours_A": "1 Si at 2.26, 2 Ru at 2.35", "height_over_the_clean_slab's_outermost_atom_A": 1.45, "most_displaced_atom_of_the_slab": "Si, by 0.47 Å", "adatom's_Bader_charge_e": -0.42, "adatom's_Hirshfeld_moment_muB": 0.0, "change_in_the_work_function_eV": -0.25, "atoms_around_the_adatom_A": "Ru 0.00 0.00 0.00; Si 1.51 -0.87 -1.45; Ru -0.28 1.84 -1.43; Ru -1.74 -0.68 -1.43; Ru -0.22 -2.95 -1.44; Ru 2.45 1.67 -1.44; Ru -0.25 0.15 -3.52; Ru -2.98 1.72 -1.47"}, "saddle of the hop": {"energy_over_the_lowest_site_eV": 1.015, "place": "a bridge", "nearest_neighbours_A": "1 Ru at 2.26, 1 Ru at 2.29", "height_over_the_clean_slab's_outermost_atom_A": 1.64, "most_displaced_atom_of_the_slab": "Ru, by 0.31 Å", "adatom's_Bader_charge_e": -0.08, "adatom's_Hirshfeld_moment_muB": 0.0, "change_in_the_work_function_eV": -0.32, "adatom's_rough_share_of_the_motion_along_the_path": 0.89, "atoms_around_the_adatom_A": "Ru 0.00 0.00 0.00; Ru -0.92 1.29 -1.61; Ru 0.87 -1.33 -1.64; Ru -1.93 -1.26 -1.58; Si 2.07 1.20 -1.56; Ru -0.65 -0.43 -3.73; Ru 0.73 3.42 -1.63; Si -0.75 -3.55 -1.63; Ru 3.44 -1.23 -1.64; Si -3.48 1.16 -1.63; Ru 0.66 1.88 -3.69"}, "saddle of the exchange": {"energy_over_the_lowest_site_eV": 1.072, "nearest_neighbours_A": "1 Si at 2.20, 1 Ru at 2.29, 1 Ru at 2.31, 1 Ru at 2.66", "height_over_the_clean_slab's_outermost_atom_A": 0.58, "most_displaced_atom_of_the_slab": "Si, by 1.45 Å, with its neighbours 1 Ru at 2.20, 1 Ru at 2.27, 1 Ru at 2.32 Å", "adatom's_Bader_charge_e": -0.47, "adatom's_Hirshfeld_moment_muB": 0.0, "change_in_the_work_function_eV": 0.11, "adatom's_rough_share_of_the_motion_along_the_path": 0.5, "atoms_around_the_adatom_A": "Ru 0.00 0.00 0.00; Si -0.14 2.15 0.46; Ru 1.72 -1.41 -0.56; Ru -1.71 -1.45 -0.57; Ru 0.00 -0.39 -2.63; Ru -2.52 1.19 -0.56; Ru 2.58 1.17 -0.58; Ru 1.31 1.92 -2.63; Ru -1.31 1.93 -2.64; Ru -0.04 -3.54 -0.60; Ru -2.69 -0.37 -2.68; Ru 2.70 -0.39 -2.68; Ru 1.36 3.60 -0.56; Ru -1.41 3.74 -0.57; Ru 1.36 -2.76 -2.68; Ru -1.36 -2.77 -2.68"}, "end of the exchange": {"energy_over_the_lowest_site_eV": -1.196, "nearest_neighbours_A": "1 Si at 2.36, 2 Ru at 2.56, 2 Ru at 2.58, 1 Ru at 2.67, 2 Ru at 2.71, 1 Ru at 2.94, 1 Ru at 2.95", "height_over_the_clean_slab's_outermost_atom_A": 0.01, "most_displaced_atom_of_the_slab": "Si, by 2.27 Å, with its neighbours 2 Ru at 2.32, 1 Ru at 2.36 Å", "place": "in the place of the atom that it pushed out", "adatom's_Bader_charge_e": -0.19, "adatom's_Hirshfeld_moment_muB": 0.0, "change_in_the_work_function_eV": 0.02, "atoms_around_the_adatom_A": "Ru 0.00 0.00 0.00; Si -1.50 0.86 1.60; Ru -0.12 -1.49 -2.08; Ru 1.23 0.85 -2.08; Ru 2.58 0.06 -0.03; Ru 1.23 -2.26 -0.03; Ru -1.46 0.84 -2.07; Ru 1.26 2.40 -0.03; Ru -1.45 -2.29 -0.03; Ru -1.47 2.55 0.01; Ru -2.95 -0.01 0.01; Ru 2.59 -1.49 -2.10; Ru -0.10 3.17 -2.11; Ru -2.80 -1.50 -2.10"}}, "clean_surface": {"work_function_eV": {"PBEsol": 4.9, "r²SCAN+rVV10": 4.89, "RPBE": 4.62}, "top_layer's_d_band_centre_from_the_Fermi_level_eV": {"PBEsol": {"Ru": -1.42}}, "largest_Hirshfeld_moment_of_an_atom_muB": {"PBEsol": 0.0, "r²SCAN+rVV10": 0.56, "RPBE": 0.0}}, "free_atom": {"moment_muB": {"PBEsol": 4.0, "r²SCAN+rVV10": 4.0, "RPBE": 4.0}}, "notes_on_the_results": {"doubts": ["The clean slab is magnetic in r²SCAN+rVV10 (up to 0.56 μB on an atom), but not in PBEsol and RPBE. That magnetism may be an error of the functional, which its values then carry."]}, "run_times": ["r²SCAN+rVV10 relaxation of a bulk metal in the DFT code (2 atoms): 12 s on 8 vCPUs (AMD EPYC).", "r²SCAN+rVV10 relaxation of a clean slab (64 atoms): 880 s on 16 vCPUs (AMD EPYC).", "PBEsol relaxation of a bulk metal in the DFT code (2 atoms): 8 s on 8 vCPUs (AMD EPYC).", "PBEsol relaxation of a clean slab, 2 runs (64 atoms): 75 to 176 s each on 16 vCPUs (AMD EPYC).", "search for sites and paths on the learned potential PET-MAD-S v1.6.0 (65 atoms): 387 s on 8 vCPUs (AMD EPYC).", "PBEsol single points that steer the search in the DFT code, 7 runs (65 atoms): 39 to 113 s each on 16 vCPUs (AMD EPYC).", "search for sites and paths on the learned potential PET-OMAD-S v1.0.0, corrected to the DFT points so far, 5 runs (65 atoms): 191 to 425 s each on 8 vCPUs (AMD EPYC, Intel Xeon).", "PBEsol points that settle a minimum, and its search for lower states, in the DFT code, 2 runs (65 atoms): 163 to 192 s each on 16 vCPUs (AMD EPYC).", "PBEsol points that settle a saddle, and its search for lower states, in the DFT code, 3 runs (65 atoms): 212 to 270 s each on 16 vCPUs (AMD EPYC).", "PBEsol single point of a clean slab, with the search for lower states, in the DFT code (64 atoms): 198 s on 16 vCPUs (AMD EPYC).", "PBEsol states of a free atom in the DFT code (1 atoms): 14 s on 8 vCPUs (AMD EPYC).", "PBEsol single points for the adatom's vibrations in the DFT code, 2 runs (65 atoms): 148 to 149 s each on 16 vCPUs (AMD EPYC).", "r²SCAN+rVV10 single point of a clean slab, with the search for lower states, in the DFT code (64 atoms): 268 s on 16 vCPUs (AMD EPYC).", "r²SCAN+rVV10 states of a free atom in the DFT code (1 atoms): 40 s on 8 vCPUs (AMD EPYC).", "r²SCAN+rVV10 points that settle a minimum, and its search for lower states, in the DFT code (65 atoms): 483 s on 16 vCPUs (AMD EPYC).", "r²SCAN+rVV10 points that settle a saddle, and its search for lower states, in the DFT code, 2 runs (65 atoms): 1,119 to 1,285 s each on 16 vCPUs (AMD EPYC).", "RPBE relaxation of a bulk metal in the DFT code (2 atoms): 8 s on 8 vCPUs (AMD EPYC).", "RPBE relaxation of a clean slab, 2 runs (64 atoms): 92 to 274 s each on 16 vCPUs (AMD EPYC).", "RPBE single point of a clean slab, with the search for lower states, in the DFT code (64 atoms): 219 s on 16 vCPUs (AMD EPYC).", "RPBE states of a free atom in the DFT code (1 atoms): 16 s on 8 vCPUs (AMD EPYC).", "RPBE points that settle a minimum, and its search for lower states, in the DFT code (65 atoms): 167 s on 16 vCPUs (AMD EPYC).", "RPBE points that settle a saddle, and its search for lower states, in the DFT code, 2 runs (65 atoms): 221 to 349 s each on 16 vCPUs (AMD EPYC)."]}